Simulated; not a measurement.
{"formula": "Y3Ni2Ag", "space_group": "P4/mmm", "property": "Bader charges", "method": {"name": "r²SCAN, with Bader's analysis of the density", "program": "our DFT code", "known_error": "In our tests on over 100 crystals, our DFT code's and VASP's mean charges of an element differed by 0.01 e in the median, and by about 0.3 e at most, in perchlorates, where our DFT code's match a calculation with all the electrons."}, "notes": ["A Bader charge is not an oxidation state: in a salt it's usually smaller, and in an alloy it also counts how the atoms share the space.", "Our own script averages the atoms' charges, and gives any maximum of the density on a bond between two like atoms of a non-metal or metalloid to those atoms.", "Electrons between the atoms, as in an electride, count as an atom's unless the density has a maximum there."], "structure": {"cell": {"a": 3.422, "c": 10.579}, "sites": [["Y", "1a", 0, 0, 0], ["Y", "2g", 0, 0, 0.3124], ["Ni", "2h", 0.5, 0.5, 0.1593], ["Ag", "1d", 0.5, 0.5, 0.5]], "relaxed_in": "r²SCAN", "starting_structure": "a calculated one from the Alexandria database"}, "values": {"mean_charges_e": {"Y": 1.52, "Ni": -1.61, "Ag": -1.32}, "mean_basin_volumes_Å3": {"Y": 16.2, "Ni": 23.7, "Ag": 28.0}}, "ground_state": {"method": "r²SCAN", "program": "our DFT code", "energy_above_hull_meV_per_atom": 43, "magnetic_order": "none"}, "run_times": {"this_property": ["Our DFT code, r²SCAN single point with Bader charges (6 atoms, 726 k-points): 15 s on 4 vCPUs (AMD EPYC)."]}}